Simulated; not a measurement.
{"material": "amorphous Nb₀.₅Si₀.₅O₁.₉₃N₀.₂₁ on GaN", "family": "amorphous insulators on GaN and silicon carbide", "design": {"channel": "GaN", "host": "Si", "guest": "Nb", "share": 0.5, "nitrogen": 0.1}, "what": "one cell of amorphous Nb₀.₅Si₀.₅O₁.₉₃N₀.₂₁", "formula": "Nb17N7O66Si17", "method": "Quenched from the melt with the learned potential PET-MAD, which also gave the vibrations, and relaxed with its cell in r²SCAN (our DFT code). The gap with vibrations is from one snapshot, so its difference from the gap at rest is noisy. A gap is at Γ. It passes over one filled level for every 20 anions, and up to as many empty ones that are spread over fewer than ten atoms. The optical permittivity is from r²SCAN in VASP.", "check_against_measurements": {"summary": "Barriers for holes were compared with 18 photoemission values from three groups, mostly of simple oxides on GaN. A change of insulator within one group's values was 0.63 eV off, against 1.03 eV for predicting no change, but among the metal oxides alone it was hardly better than predicting no change. Barriers for electrons failed the same check (1.6 eV off, no better than no change), and oxynitrides, the interface's own dipole and the other properties are unchecked.", "properties": {"barrier for holes": {"bar": "missed, with an error in a change of 0.63 eV, where 0.5 was allowed and predicting no change gives 1.03", "least_change_taken_as_resolved": "0.65 eV"}}, "failed": {"barrier for electrons": "an error in a change of 1.63 eV, against a bar of 0.50 and 1.60 for predicting no change"}}, "known_limit": "Against 12 measured cases on GaN and SiC, ten of this method's conduction edges were within about 0.8 eV, as often high as low. MgO's was about 3 eV too low, and that of an oxide of Al and Ti 1.5 eV too high. So a change in the barrier for electrons between insulators was no better than predicting none.", "caveats": ["By our own rule, a cell is partly crystallised if its cations' strongest Bragg peak is over half a perfect crystal's. Glassy ones have 0.15 to 0.4 of it, and some lie between.", "The hybrid's gaps of these glasses can miss those of real films by about 2 eV either way. Silica's is 9.9 eV against a measured 8.9 (Afanas'ev and Stesmans, 2000), and MgO's barriers on GaN are 2.3 eV for holes and 0.1 for electrons, against a measured 1.2 and 2.8 (Supardan and colleagues, 2019)."], "quench_ps": 14.1, "partly_crystallised": false, "gap_ev": {"r2scan": 3.022, "hse06": 3.908, "dielectric_dependent_pbe0": 5.326, "dielectric_dependent_pbe0_with_vibrations": 5.523}, "cations": {"Nb": {"anions_around": 5.118, "median_bond_angstrom": 1.938}, "Si": {"anions_around": 4.0, "median_bond_angstrom": 1.626}}, "largest_force_left_ev_angstrom": 0.037, "structure_from_learned_potential": {"lattice_angstrom": [[12.135, 0.0, 0.0], [0.0, 12.135, 0.0], [0.0, 0.0, 12.135]], "sites_fractional": [["O", 0.8621, 0.3695, 0.4751], ["O", 0.9187, 0.2332, 0.9577], ["O", 0.5986, 0.4804, 0.0363], ["O", 0.9182, 0.4442, 0.0699], ["N", 0.5342, 0.6986, 0.8551], ["O", 0.2247, 0.7134, 0.1762], ["Nb", 0.5481, 0.5641, 0.3848], ["Nb", 0.8867, 0.8924, 0.2805], ["Si", 0.63, 0.0284, 0.9427], ["Nb", 0.2965, 0.9749, 0.5958], ["Nb", 0.1656, 0.8529, 0.179], ["Nb", 0.7679, 0.9695, 0.5553], ["Si", 0.4561, 0.1352, 0.7828], ["N", 0.9982, 0.5537, 0.6212], ["O", 0.9152, 0.7538, 0.6929], ["O", 0.1235, 0.7358, 0.7022], ["Nb", 0.0543, 0.2912, 0.023], ["O", 0.2027, 0.4198, 0.6017], ["O", 0.6665, 0.1689, 0.2456], ["Si", 0.6467, 0.3653, 0.087], ["O", 0.4603, 0.1053, 0.2417], ["O", 0.2289, 0.5814, 0.7749], ["O", 0.3643, 0.1789, 0.8711], ["Nb", 0.3882, 0.7493, 0.2054], ["O", 0.8372, 0.8801, 0.4193], ["O", 0.6652, 0.6848, 0.0787], ["O", 0.492, 0.2824, 0.3353], ["O", 0.6681, 0.4749, 0.4328], ["N", 0.2976, 0.9109, 0.213], ["O", 0.8972, 0.5152, 0.8174], ["Si", 0.1591, 0.9056, 0.9096], ["Nb", 0.6429, 0.342, 0.7225], ["O", 0.542, 0.2941, 0.1282], ["Si", 0.849, 0.4613, 0.183], ["O", 0.0529, 0.2903, 0.385], ["N", 0.4579, 0.6688, 0.0866], ["O", 0.8597, 0.2261, 0.3163], ["O", 0.8271, 0.799, 0.1736], ["Nb", 0.2846, 0.4495, 0.4691], ["O", 0.0683, 0.4187, 0.9309], ["O", 0.8759, 0.6581, 0.0088], ["N", 0.6645, 0.2878, 0.5594], ["O", 0.7347, 0.3929, 0.185], ["Si", 0.7397, 0.3972, 0.518], ["O", 0.7455, 0.0954, 0.9347], ["O", 0.2661, 0.2015, 0.2898], ["O", 0.4367, 0.4933, 0.463], ["O", 0.3085, 0.0494, 0.4595], ["Nb", 0.5387, 0.784, 0.9749], ["O", 0.0406, 0.8829, 0.2789], ["O", 0.0434, 0.9036, 0.838], ["Nb", 0.8551, 0.5995, 0.6718], ["O", 0.6767, 0.847, 0.5765], ["O", 0.4998, 0.8653, 0.195], ["Si", 0.1707, 0.6903, 0.8229], ["N", 0.7512, 0.2747, 0.7961], ["O", 0.5761, 0.6545, 0.6368], ["O", 0.1622, 0.2025, 0.9579], ["O", 0.714, 0.2968, 0.0003], ["O", 0.4186, 0.6681, 0.325], ["O", 0.9306, 0.4265, 0.2808], ["Nb", 0.9695, 0.5411, 0.9411], ["O", 0.4223, 0.8885, 0.9936], ["O", 0.2237, 0.4231, 0.3357], ["O", 0.5478, 0.0581, 0.8417], ["O", 0.9049, 0.9679, 0.6268], ["O", 0.756, 0.4606, 0.6357], ["Si", 0.7983, 0.6838, 0.1102], ["Si", 0.2684, 0.1224, 0.9419], ["Si", 0.6401, 0.1545, 0.5293], ["Si", 0.5684, 0.588, 0.1081], ["O", 0.5737, 0.5443, 0.2346], ["O", 0.6518, 0.8963, 0.9494], ["Nb", 0.3855, 0.18, 0.4063], ["Si", 0.771, 0.1302, 0.3145], ["O", 0.1237, 0.9043, 0.0379], ["Nb", 0.1499, 0.2923, 0.2557], ["O", 0.5168, 0.244, 0.7352], ["Nb", 0.4316, 0.9936, 0.123], ["O", 0.5868, 0.4838, 0.7774], ["O", 0.315, 0.0818, 0.0593], ["O", 0.515, 0.1297, 0.4903], ["Nb", 0.0168, 0.8675, 0.6914], ["O", 0.2299, 0.796, 0.8792], ["O", 0.8153, 0.5895, 0.2024], ["Si", 0.7891, 0.2227, 0.9195], ["O", 0.6056, 0.6993, 0.4312], ["N", 0.735, 0.0873, 0.4422], ["O", 0.0433, 0.2139, 0.1654], ["O", 0.3323, 0.2891, 0.4915], ["O", 0.7804, 0.6598, 0.5462], ["O", 0.0757, 0.653, 0.9093], ["O", 0.7367, 0.6444, 0.7749], ["Si", 0.5422, 0.2136, 0.2336], ["O", 0.6762, 0.0687, 0.6325], ["O", 0.2249, 0.5966, 0.4989], ["O", 0.5595, 0.0574, 0.0555], ["Si", 0.6594, 0.716, 0.5531], ["Si", 0.9271, 0.3267, 0.3689], ["Nb", 0.1492, 0.5647, 0.6325], ["O", 0.2234, 0.0149, 0.8741], ["O", 0.8329, 0.0297, 0.2461], ["O", 0.3854, 0.0631, 0.6937], ["O", 0.1388, 0.9402, 0.6193], ["O", 0.3602, 0.8508, 0.5798], ["O", 0.1589, 0.3738, 0.1247], ["Si", 0.606, 0.617, 0.7655]]}, "structure_after_r2scan": {"lattice_angstrom": [[11.761, 0.024, -0.121], [0.024, 12.061, 0.049], [-0.121, 0.049, 12.733]], "sites_fractional": [["O", 0.8689, 0.3853, 0.4731], ["O", 0.9169, 0.2388, 0.9632], ["O", 0.5981, 0.4734, 0.043], ["O", 0.9279, 0.4428, 0.0713], ["N", 0.5204, 0.6923, 0.8542], ["O", 0.2205, 0.7071, 0.162], ["Nb", 0.5476, 0.5645, 0.377], ["Nb", 0.8846, 0.887, 0.288], ["Si", 0.6324, 0.0221, 0.938], ["Nb", 0.3002, 0.9827, 0.5929], ["Nb", 0.1587, 0.8471, 0.1646], ["Nb", 0.7651, 0.9639, 0.5505], ["Si", 0.4532, 0.1382, 0.7837], ["N", 0.0001, 0.5498, 0.644], ["O", 0.9125, 0.7549, 0.6975], ["O", 0.1284, 0.7382, 0.7026], ["Nb", 0.0537, 0.2994, 0.0301], ["O", 0.2052, 0.4199, 0.5985], ["O", 0.6689, 0.1634, 0.2461], ["Si", 0.6449, 0.3543, 0.0873], ["O", 0.4612, 0.097, 0.2365], ["O", 0.2421, 0.5852, 0.7742], ["O", 0.3624, 0.1853, 0.8684], ["Nb", 0.388, 0.7455, 0.1909], ["O", 0.8382, 0.8757, 0.4222], ["O", 0.6722, 0.6772, 0.0722], ["O", 0.4944, 0.2763, 0.3341], ["O", 0.6655, 0.4759, 0.4381], ["N", 0.2944, 0.9083, 0.1931], ["O", 0.893, 0.5257, 0.8309], ["Si", 0.1582, 0.9073, 0.9065], ["Nb", 0.6455, 0.3426, 0.7199], ["O", 0.5371, 0.2895, 0.1346], ["Si", 0.8575, 0.4533, 0.179], ["O", 0.0588, 0.2883, 0.388], ["N", 0.4603, 0.6628, 0.0827], ["O", 0.8549, 0.2277, 0.3357], ["O", 0.8201, 0.795, 0.1839], ["Nb", 0.2733, 0.4593, 0.4647], ["O", 0.0758, 0.4239, 0.936], ["O", 0.8947, 0.6665, 0.0236], ["N", 0.6734, 0.287, 0.5626], ["O", 0.7439, 0.3787, 0.1757], ["Si", 0.7436, 0.4007, 0.522], ["O", 0.751, 0.0896, 0.9282], ["O", 0.2668, 0.2111, 0.286], ["O", 0.4298, 0.4984, 0.4503], ["O", 0.2996, 0.0571, 0.4602], ["Nb", 0.5377, 0.7759, 0.9693], ["O", 0.0406, 0.8736, 0.2722], ["O", 0.0418, 0.9071, 0.8315], ["Nb", 0.8515, 0.6034, 0.6834], ["O", 0.6641, 0.8468, 0.572], ["O", 0.506, 0.8605, 0.1905], ["Si", 0.1795, 0.694, 0.8183], ["N", 0.7522, 0.2791, 0.802], ["O", 0.5619, 0.6593, 0.642], ["O", 0.1652, 0.2094, 0.9702], ["O", 0.6986, 0.2825, 0.9982], ["O", 0.4186, 0.6664, 0.3086], ["O", 0.9383, 0.4186, 0.2776], ["Nb", 0.9772, 0.5477, 0.945], ["O", 0.4216, 0.8791, 0.9972], ["O", 0.2096, 0.4391, 0.3359], ["O", 0.5447, 0.0577, 0.8436], ["O", 0.9068, 0.9637, 0.6192], ["O", 0.7587, 0.4602, 0.6367], ["Si", 0.8062, 0.6822, 0.1149], ["Si", 0.2709, 0.1279, 0.9435], ["Si", 0.6408, 0.1559, 0.5292], ["Si", 0.574, 0.5829, 0.1105], ["O", 0.5875, 0.5484, 0.234], ["O", 0.6527, 0.8884, 0.9398], ["Nb", 0.3799, 0.1854, 0.4077], ["Si", 0.7706, 0.1269, 0.3232], ["O", 0.1172, 0.8959, 0.0265], ["Nb", 0.1454, 0.3024, 0.2559], ["O", 0.5176, 0.2435, 0.7326], ["Nb", 0.4396, 0.9907, 0.121], ["O", 0.5801, 0.4818, 0.7703], ["O", 0.3276, 0.0846, 0.0521], ["O", 0.5091, 0.1363, 0.4953], ["Nb", 0.0202, 0.8685, 0.6921], ["O", 0.2365, 0.8023, 0.8723], ["O", 0.8213, 0.5815, 0.1982], ["Si", 0.7857, 0.2213, 0.9204], ["O", 0.5946, 0.6951, 0.4399], ["N", 0.7279, 0.0832, 0.4422], ["O", 0.0364, 0.2246, 0.1678], ["O", 0.3255, 0.2974, 0.4828], ["O", 0.7728, 0.6592, 0.5593], ["O", 0.083, 0.6559, 0.9003], ["O", 0.7278, 0.6447, 0.7758], ["Si", 0.5403, 0.2081, 0.2355], ["O", 0.6784, 0.0672, 0.6258], ["O", 0.2132, 0.6013, 0.5047], ["O", 0.5687, 0.0475, 0.0498], ["Si", 0.647, 0.7139, 0.5586], ["Si", 0.9298, 0.3297, 0.3746], ["Nb", 0.1552, 0.561, 0.6413], ["O", 0.22, 0.0215, 0.8811], ["O", 0.84, 0.0299, 0.2586], ["O", 0.3806, 0.0691, 0.6959], ["O", 0.1443, 0.9423, 0.6244], ["O", 0.372, 0.861, 0.5781], ["O", 0.1588, 0.383, 0.1299], ["Si", 0.593, 0.617, 0.7643]]}, "run_times": ["r²SCAN and HSE06 on the channel's crystal in our DFT code (4 atoms): 11 s on 16 vCPUs (Intel Xeon).", "melt, quench and vibrations of the glass with PET-MAD, 6 runs (107 atoms): 1,673 to 2,183 s each on 4 vCPUs (AMD EPYC).", "r²SCAN relaxation of the glass in our DFT code, 6 runs (107 atoms): 275 to 1,195 s each on 16 vCPUs (Intel Xeon).", "levels of the glass in our DFT code, once with HSE06 and twice with dielectric-dependent PBE0, 6 runs (107 atoms): 284 to 1,560 s each on 16 vCPUs (Intel Xeon).", "melt and quench of the insulator on the channel with PET-MAD, 10 runs (290 atoms): 813 to 2,011 s each on 16 vCPUs (AMD EPYC, Intel Xeon).", "r²SCAN relaxation of the stack in our DFT code, 10 runs (380 atoms): 601 to 1,205 s each on 16 vCPUs (Intel Xeon)."]}